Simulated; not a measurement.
{"formula": "SrGaF5", "space_group": "C2/c", "property": "refractive index and optical absorption", "method": {"name": "r²SCAN by independent particles, moved to HSE06's gap, without excitons, local fields, phonons or spin–orbit coupling", "program": "dft", "known_error": "In our tests on 54 crystals with direct gaps over 1.2 eV, it missed the refractive index measured below the gap by 3% on average, while Abbe numbers were about a quarter too high, and absorption near the edge was often only half the measured."}, "notes": ["The onsets rest on HSE06's gap, which is too narrow in such halides, and leave out excitons, which lower a real edge and so take back part of that error. In our tests on five, that gap lay from 1.5 eV under the measured edge of absorption to 0.3 above it.", "The remaining notes are on the crystal's structure and ground state.", "The gap of a halide in r²SCAN is typically 25 to 35% too narrow, by our tests."], "structure": {"cell": {"a": 9.259, "b": 6.655, "c": 7.779, "beta": 114.99}, "sites": [["Sr", "4e", 0, 0.4532, 0.25], ["Ga", "4a", 0, 0, 0], ["F", "4e", 0, 0.0619, 0.25], ["F", "8f", 0.0122, 0.2818, 0.9731], ["F", "8f", 0.2177, 0.0185, 0.6116]], "relaxed_in": "r²SCAN", "starting_structure": "a calculated one from the Open Quantum Materials Database"}, "values": {"refractive_index_at_long_wavelengths": 1.41, "electronic_permittivity": 1.98, "refractive_index_at_589_nm": 1.41, "birefringence_at_long_wavelengths": 0.002, "birefringence_at_589_nm": 0.002, "abbe_number": 100, "onset_of_direct_absorption_at_1_per_μm_eV": 8.7, "onset_above_band_gap_eV": 0.35, "onset_of_direct_absorption_at_10_per_μm_eV": 9.38, "direct_absorption_at_589_nm_per_μm": 0, "efficiency_of_an_ideal_solar_cell_0.5_μm_thick_by_direct_absorption_percent": 0.0}, "ground_state": {"method": "r²SCAN", "program": "dft", "energy_above_hull_meV_per_atom": 34, "magnetic_order": "none"}, "notes_on_the_results": {"notes": ["Every transition is moved up by 1.47 eV, which makes the least direct gap 8.35 eV, as in HSE06. That is also its band gap.", "The transition across r²SCAN's least direct gap, at Γ, is forbidden or nearly so: its Kane energy 2|p|²/m is under 0.01 eV. The first transition at that point whose mean Kane energy is 1 eV or more lies 0.32 eV higher.", "Direct absorption that is under 1 per μm, but can still matter in a thick piece, begins at the least direct gap of 8.35 eV.", "Some polarisation reaches 1 per μm at 8.67 eV, and at 9.12 eV all of them do, a spread of 0.45 eV. The first polarisation lies along b and the last perpendicular to the bc plane, 90° apart.", "Up to 15 eV, the mean ε₂, smoothed, has peaks of 0.93 at 10.6 eV and 2.0 at 13.3 eV.", "The remaining notes are on the crystal's structure and ground state.", "The crystal lies 34 meV per atom above another structure of this formula, one built by analogy with a form of SrAlF₅, in space group P2_1/c."]}, "run_times": {"this_property": ["HSE06 single point with band energies (14 atoms, 30 k-points, bands at 5 k-points): 22 s on 16 vCPUs (AMD EPYC).", "r²SCAN single point with independent-particle optics, 2 runs (14 atoms, 75 k-points): 18 s (1 k-point for the optics, 44 empty bands) and 2.6 min (62 empty bands) on 4 vCPUs (AMD EPYC).", "Together these used 17 vCPU-minutes."]}}